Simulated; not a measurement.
{"formula": "Pa2SI8", "space_group": "C2/m", "property": "Bader charges", "method": {"name": "r²SCAN+rVV10, with Bader's analysis of the density", "program": "our DFT code", "known_error": "In our tests on over 100 crystals, our DFT code's and VASP's mean charges of an element differed by 0.01 e in the median, and by about 0.3 e at most, in perchlorates, where our DFT code's match a calculation with all the electrons."}, "notes": ["A Bader charge is not an oxidation state: in a salt it's usually smaller, and in an alloy it also counts how the atoms share the space.", "Our own script averages the atoms' charges, and gives any maximum of the density on a bond between two like atoms of a non-metal or metalloid to those atoms.", "The values leave out spin–orbit coupling.", "The remaining notes are on the crystal's structure and ground state.", "Few compounds of Pa have been made, so a missing competing phase is likelier than usual.", "Where empty 5f levels set the gap, that in r²SCAN+rVV10 can be far narrower than a hybrid functional's, and we haven't tested it against measurement.", "With spin–orbit coupling a gap in r²SCAN+rVV10 is usually too narrow, so it needn't be nearer the real one than the gap without."], "caution": "The crystal's structure or ground state is in some doubt; see the notes after the results.", "values": {"mean_charges_e": {"Pa": 2.17, "S": -0.92, "I": -0.43}, "mean_basin_volumes_Å3": {"Pa": 20.7, "S": 34.6, "I": 52.2}}, "structure": {"cell": {"a": 12.437, "b": 9.806, "c": 8.636, "beta": 93.39}, "sites": [["Pa", "4i", 0.0877, 0, 0.7415], ["S", "2a", 0, 0, 0], ["I", "4i", 0.1486, 0, 0.4006], ["I", "4i", 0.3086, 0, 0.8587], ["I", "8j", 0.0797, 0.2944, 0.7284]], "relaxed_in": "r²SCAN+rVV10", "starting_structure": "a calculated one from the Alexandria database"}, "ground_state": {"method": "r²SCAN+rVV10", "program": "our DFT code", "energy_above_hull_meV_per_atom": 72, "magnetic_order": "none"}, "notes_on_the_results": {"notes": ["The basins leave out 6% of the cell, where the density is under 0.001 electrons per bohr³.", "The remaining notes are on the crystal's structure and ground state.", "The crystal's relaxation moved far from the starting structure."]}, "run_times": {"this_property": ["Our DFT code, r²SCAN+rVV10 single point with Bader charges (11 atoms, 72 k-points): 77 s on 16 vCPUs (Intel Xeon)."]}}